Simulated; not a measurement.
{"formula": "ScP2O7", "space_group": "P2_1", "property": "band gap", "method": {"name": "HSE06, without phonons or spin–orbit coupling", "program": "dft", "known_error": "We have no test on such magnets, and in our tests on 44 magnetic insulators of 3d metals HSE06 missed the measured gap by 0.7 eV on average."}, "notes": ["The least direct gap is taken within one spin.", "Coordinates of k are in the reciprocal axes of the conventional cell.", "The remaining notes are on the crystal's structure and ground state.", "r²SCAN can choose the wrong magnetic order, or give one to a crystal that really has none."], "caution": "The crystal's structure or ground state is in some doubt; see the notes after the results.", "values": {"band_gap_eV": 0.36, "gap_type": "indirect", "valence_top_at": "Γ", "conduction_bottom_at": "zone-boundary point k = (0.5, 0, 0)", "least_direct_gap_eV": 0.54, "least_direct_gap_at": "Γ", "sizes_of_the_largest_moments_within_atomic_spheres_μB": {"O": 0.21}}, "structure": {"cell": {"a": 5.149, "b": 8.455, "c": 7.113, "beta": 105.36}, "sites": [["Sc", "2a", 0.2061, 0, 0.231], ["P", "2a", 0.262, 0.2606, 0.6169], ["P", "2a", 0.3838, 0.6838, 0.0068], ["O", "2a", -0.0317, 0.8274, 0.3111], ["O", "2a", 0.1631, 0.1606, 0.438], ["O", "2a", 0.1534, 0.5658, 0.9671], ["O", "2a", 0.281, 0.8503, 0.0133], ["O", "2a", 0.4294, 0.1419, 0.7808], ["O", "2a", 0.4492, 0.3935, 0.5932], ["O", "2a", 0.4498, 0.1624, 0.1375]], "relaxed_in": "r²SCAN", "starting_structure": "a calculated one from the Materials Project"}, "ground_state": {"method": "r²SCAN", "program": "dft", "energy_above_hull_meV_per_atom": 125, "band_gap_eV": 0.12, "magnetic_order": "ferromagnetic", "kind_of_order_is_decided_in_this_method": false}, "notes_on_the_results": {"notes": ["Both edges belong to the minority spin.", "The remaining notes are on the crystal's structure and ground state.", "The crystal's relaxation moved far from the starting structure.", "The magnetic order is undecided, since the lowest states are too close to rank with confidence."]}, "run_times": {"this_property": ["HSE06 single point with band energies, 2 runs (20 atoms, 24 k-points, spin-polarised): 51 s (bands at 4 k-points) and 57 s (bands at 5 k-points) on 16 vCPUs (AMD EPYC)."]}}